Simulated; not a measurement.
{"formula": "VS2", "space_group": "P6_3mc", "property": "magnetic ground state among collinear orders", "method": {"name": "r²SCAN+rVV10", "program": "dft", "known_error": "On insulators without a U in our tests, it told rightly whether a magnet has a net moment or is an antiferromagnet in 124 of 135, missed measured ordered moments by 0.4 μB on average, and gave an order to 9 of 22 that really have none. Its competing phases and elements may have used any of our builds. Put on one zero, their energies agreed within 0.13 meV per atom in nine of ten, but about one magnetic run in fifty ended in another state."}, "notes": ["The moments are spins alone, and a site's is that within a sphere whose radius is about 0.4 of its atom's shortest bond.", "A label such as V1 counts that element's sites, in the structure's order."], "caution": "Some of these results are doubtful; see the notes after them.", "values": {"magnetic_order": "ferrimagnetic", "kind_of_order_is_decided_in_this_method": false, "net_moment_μB_per_formula_unit": 0.0, "site_moments_μB": {"V1": 0.91, "V2": -0.92, "S1": -0.06, "S3": 0.06, "S2": -0.07, "S4": 0.06}, "list_of_orders": [{"order": "the ground state's order (spins opposed in none of the V–V pairs at 3.18 Å, all at 6.03 Å and 1/4 at 6.35 Å)", "energy_meV_per_magnetic_atom": -1.8}, {"order": "spins opposed in none of the V–V pairs at 3.18 Å, all at 6.03 Å and none at 6.35 Å", "energy_meV_per_magnetic_atom": -1.3}, {"order": "spins opposed in none of the V–V pairs at 3.18 Å, half at 6.03 Å and 1/8 at 6.35 Å", "energy_meV_per_magnetic_atom": -0.9}, {"order": "spins opposed in none of the V–V pairs at 3.18 Å, none at 6.03 Å and 1/4 at 6.35 Å", "energy_meV_per_magnetic_atom": -0.6}, {"order": "parallel spins", "energy_meV_per_magnetic_atom": 0}]}, "structure": {"cell": {"a": 3.176, "c": 24.196}, "sites": [["V", "2b", "1/3", "2/3", 0], ["V", "2b", "1/3", "2/3", 0.2492], ["S", "2a", 0, 0, 0.061], ["S", "2a", 0, 0, 0.4387], ["S", "2b", "1/3", "2/3", 0.6881], ["S", "2b", "1/3", "2/3", 0.8104]], "relaxed_in": "r²SCAN+rVV10", "starting_structure": "a calculated one from the Open Quantum Materials Database"}, "ground_state": {"method": "r²SCAN+rVV10", "program": "dft", "energy_above_hull_meV_per_atom": 13}, "notes_on_the_results": {"notes": ["By their coarse meshes of k-points, the list's energies can be several meV off.", "The crystal's relaxation began in space group C222_1 with 12 atoms in the primitive cell, and didn't keep that symmetry, though it ended within 0.03 Å of some that it had lacked.", "The magnetic order is undecided, since the lowest states are too close to rank with confidence. One of them has a net moment of 0.5 μB per formula unit, and the values are for another. Its opposed V moments are equal, as in an antiferromagnet, and it counts as ferrimagnetic only because no symmetry relates their sites. Spins are parallel out to 5.50 Å, and opposed in all of the V1–V2 pairs at 6.03 Å and in all at 6.34 Å.", "This is the lowest state found from 14 collinear starts. The list's distances and energies, per V, are from rougher runs with fewer k-points, on the structure to which parallel spins first relaxed. With the two compared states relaxed and with the full k-points, this state lies 1.5 meV per V below parallel spins. The list leaves out further states, from +37 up.", "Parallel spins gain 6.5 meV per V by a distortion that changes the crystal's symmetry, to which an opposed order led, and the comparison allows for that.", "Calculated moments can open a gap as narrow as this crystal's in one that is really a metal, as r²SCAN's do in TaSe₂, though a real gap may also be wider."]}}